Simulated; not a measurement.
{"formula": "BaAu2P4", "space_group": "Fddd", "property": "vacancy", "of": {"defect": "Au vacancy", "charge": 0}, "method": {"name": "r²SCAN supercell, relaxed in a fixed cell", "program": "dft", "known_error": "In 25 pure metals the vacancy's energy was 0.3 eV from the measured one on average and up to 1.1 eV off, and five vacancies other than O's in compounds with a gap were 0.2 to 1.1 eV too low; no alloy or metallic compound was checked, and of magnetic compounds only two oxides, whose O vacancies were 0.3 and 0.9 eV too high."}, "notes": ["It is in a supercell of 70 atoms that repeats every 10.7 Å.", "In the compound the chemical potential of Au is at most its element's, and wherever it is lower, the vacancy costs less by as much.", "This functional tends to spread holes that may really be localised, with a distortion and a deep level, and no starting structure was made to localise a single one.", "Only the neutral defect was calculated, though in a crystal with a gap a charged one may cost less.", "The values leave out spin–orbit coupling."], "caution": "Some of these results are doubtful; see the notes after them.", "values": {"formation_energy_with_its_atom_put_in_its_element_eV": 1.0, "the_same_with_no_atom_moved_eV": 1.32, "element_as": "fcc Au (space group Fm-3m)", "change_of_net_moment_muB": null}, "structure": {"origin_choice": 2, "cell": {"a": 6.456, "b": 9.061, "c": 22.313}, "sites": [["Ba", "8a", 0.125, 0.125, 0.125], ["Au", "16g", 0.125, 0.125, 0.2892], ["P", "32h", 0.0638, 0.0116, 0.546]], "relaxed_in": "r²SCAN", "starting_structure": "a measured one from the Crystallography Open Database"}, "ground_state": {"method": "r²SCAN", "program": "dft", "energy_above_hull_meV_per_atom": 0, "magnetic_order": "none"}, "notes_on_the_results": {"notes": ["Relaxing moves the nearest atoms: 2 P by 0.09 Å inwards. The distances that shorten by 0.4 Å or more, to under 3.6 Å, are 2 Ba–P from 3.94 to 3.42 Å.", "It has no moment in this cell, where both spins share an odd number of electrons equally, though a lone vacancy would have at least one unpaired. The crystal's gap in r²SCAN is 0.46 eV, and the vacancy leaves 1.0 holes in the valence band or near it. Electrons or holes crowd the band of so small a cell, and an estimate of that, 0.08 eV, has been taken off the energy.", "A learned potential (PET-OMat) gave DFT its first guess, and found no other low minimum by pushing the atoms around this vacancy. From the undistorted crystal, DFT reached the same energy. A further starting structure for DFT had a new bond between two of the vacancy's anions. That gave no clearly lower form.", "The remaining notes are on the crystal's structure and ground state.", "In r²SCAN, a gap as narrow as this crystal's is often half the real one, or less."]}, "run_times": {"this_property": ["The learned potential PET-OMat, relaxations of a supercell with a vacancy (69 atoms, 1 defect position): 35 s on 16 vCPUs (AMD EPYC).", "r²SCAN relaxation in a fixed cell, 4 runs (8 k-points): from 55 s (70 atoms, 6 steps) to 79 s (69 atoms, 11 steps) on 16 vCPUs (AMD EPYC), summing to 4.2 min.", "r²SCAN single point, 9 runs: from 22 s (14 atoms, 150 k-points) to 81 s (69 atoms, 30 k-points) on 16 vCPUs (AMD EPYC), summing to 7.9 min.", "r²SCAN single point (14 atoms, 40 k-points): 13 s on 4 vCPUs (AMD EPYC).", "Together these used 3.4 vCPU-hours.", "Its runs, timed or not, include those on the perfect crystal, but not any shared ones behind its element's energy."]}}